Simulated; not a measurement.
{"formula": "Y2PdGa2", "space_group": "C2/m", "property": "plasma frequency and Fermi velocity", "method": {"name": "r²SCAN", "program": "The DFT code and BoltzTraP2 26.3.1", "known_error": "In our tests on 28 metals, its plasma frequencies missed the measured ones by 13% in the median and were mostly too high, most of all in the magnets Fe and FeSn, at 1.7 and 2.6 times the measured."}, "notes": ["BoltzTraP2 interpolated the bands from 796 irreducible k-points. The sums over the Fermi surface are at 300 K, without spin–orbit coupling. The plasma frequency is Drude's, unscreened. All electrons are taken to have one mean free path λ, which isn't calculated. Correlations that make electrons heavier are left out."], "values": {"plasma_frequency_eV": 2.97, "rms_fermi_velocity_1e5_m_per_s": 3.78, "resistivity_times_mean_free_path_1e-16_ohm_m2": 22.8, "lowest_plasma_frequency_eV": 1.7, "highest_plasma_frequency_eV": 4.01, "resistivity_times_mean_free_path_along_best_axis_1e-16_ohm_m2": 13.1, "resistivity_times_mean_free_path_along_worst_axis_1e-16_ohm_m2": 54.3}, "structure": {"cell": {"a": 10.625, "b": 4.319, "c": 10.527, "beta": 117.4}, "sites": [["Y", "4i", 0.0109, 0, 0.3291], ["Y", "4i", 0.188, 0, 0.1145], ["Pd", "4i", 0.2743, 0, 0.6551], ["Ga", "4i", 0.3592, 0, 0.4427], ["Ga", "4i", 0.4768, 0, 0.111]], "relaxed_in": "r²SCAN", "starting_structure": "a calculated one from the Alexandria database"}, "ground_state": {"method": "r²SCAN", "program": "dft", "energy_above_hull_meV_per_atom": 19, "magnetic_order": "none"}, "notes_on_the_results": {"notes": ["The plasma frequency is 4.01 eV along b, 2.75 at 7° from a and 1.70 at 7° from the normal to the ab plane, with a root mean square of 2.97. On their own k-mesh, these sums have 0.51 states per eV and atom at the Fermi level.", "The resistivity times λ is 13.1 × 10⁻¹⁶ Ω m² along b, 27.1 at 5° from a and 54.3 at 5° from the normal to the ab plane, with a harmonic mean of 22.8."]}, "run_times": {"this_property": ["r²SCAN single point with band energies, 5 runs (10 atoms, 240 k-points): from 9 s (bands at 128 k-points) to 29 s (bands at 796 k-points) on 16 vCPUs (AMD EPYC), summing to 1.7 min.", "BoltzTraP2, band interpolation and Boltzmann transport, 3 runs (10 atoms, 7 bands): from 4 s (263 irreducible k-points) to 5 s (128 irreducible k-points) on 4 vCPUs, summing to 13 s.", "Together these used 28 vCPU-minutes."]}}